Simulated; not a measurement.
{"formula": "AcRhH6", "space_group": "R-3m", "property": "spin–orbit splittings at the band edges", "method": {"name": "r²SCAN with spin–orbit coupling", "program": "dft", "known_error": "In our tests on 11 semiconductors with no atom heavier than tellurium, r²SCAN's split-off energies were typically 5% under the measured ones (in Carrier and Wei, arXiv:cond-mat/0403409), while its gaps are usually too narrow, and its spin splittings have had only one test against measurement (Sakano et al., arXiv:1205.3005)."}, "notes": ["The bands, and so the gap, were made self-consistent with spin–orbit coupling, with no atom moved.", "The crystal has an inversion, which with time reversal keeps every level twofold, so no band's spins are split.", "Coordinates of k are in the reciprocal axes of the conventional cell.", "The remaining notes are on the crystal's structure and ground state.", "The gap in r²SCAN is typically 20 to 30% too narrow, by our tests."], "caution": "Some of these results are doubtful; see the notes after them.", "structure": {"cell": {"a": 4.805, "c": 12.141}, "sites": [["Ac", "3a", 0, 0, 0], ["Rh", "3b", 0, 0, 0.5], ["H", "18h", 0.1678, 0.8322, 0.2403]], "relaxed_in": "r²SCAN", "starting_structure": "a calculated one from the Alexandria database"}, "values": {"r²SCAN_gap_without_the_coupling_eV": 2.69, "r²SCAN_gap_with_the_coupling_eV": 2.62, "valence_top_at": "Γ", "conduction_bottom_at": "zone-boundary point k = (0, 0.5, 1)", "valence_spin_splitting_meV": 0, "valence_spin_splitting_coefficient_α_eV_Å": 0, "conduction_spin_splitting_meV": 0, "conduction_spin_splitting_coefficient_α_eV_Å": 0}, "ground_state": {"method": "r²SCAN", "program": "dft", "energy_above_hull_meV_per_atom": 0, "magnetic_order": "none"}, "notes_on_the_results": {"notes": ["Without the coupling, the valence edge at Γ has three levels within 505 meV. With it, the second pair of levels there lies 138 meV lower than the first, and the third 626 meV lower. The closest fit to one threefold level has a split-off energy of 260 meV. That doesn't count as a value, since levels so far apart may be unrelated, and fit by chance.", "Without the coupling, the conduction edge isn't a threefold level that lies clear of the other bands, so it gets no split-off energy."]}, "run_times": {"this_property": ["r²SCAN+SOC single point with band energies (8 atoms, 5×5×5 k-mesh, with a search for the band edges over many further k-points): 13 s on 16 vCPUs (AMD EPYC)."]}}